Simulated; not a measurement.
{"material": "amorphous Be₀.₉Si₀.₁O₁.₁ on Si", "family": "amorphous insulators on silicon, germanium and other cubic channels", "design": {"channel": "Si", "host": "Be", "guest": "Si", "share": 0.1, "nitrogen": 0}, "what": "one periodic stack of amorphous Be₀.₉Si₀.₁O₁.₁ and Si(001), with two interfaces", "formula": "Be68O100Si96", "method": "A stack is periodic, with two abrupt interfaces on Si(001), and has no native oxide, interlayer, hydrogen or fixed charge. The insulator has just enough extra anions to take the electrons of the faces' cut bonds. The insulator was melted and quenched between the faces by the learned potential PET-MAD, with every mass set to 25 u, under restraints that keep the channel whole, its back bonds free of anions, the anions apart and the film unpolarised. Then r²SCAN relaxed it for up to about eight steps at one k-point, with the channel's inner planes held, and lined up the two sides by the potentials at their atoms. The insulator's edges are medians over 6 cells of the glass alone, which PET-MAD quenched and r²SCAN relaxed. They are from PBE0 with 1/ε∞ of exact exchange, in one snapshot of PET-MAD's zero-point and 300 K vibrations. The channel's edges are HSE06's at r²SCAN's lattice, with the valence edge raised as spin–orbit coupling raises r²SCAN's. The code is our DFT code, but for the channel's lattice and spin–orbit shift and the glass's ε∞, which are VASP's.", "check_against_measurements": {"summary": "This method failed its check, against internal photoemission from one group on 12 channels and photoemission from seven groups on silicon. Between channels, a change in the insulator's conduction edge over the channel's valence edge was 0.68 eV off (root mean square), where 0.5 was allowed and predicting no change gives 0.70. A change of insulator was 0.69 eV off for electrons, against 0.64, and 0.87 for holes, against 0.92. Without silica, both were about twice as far off as predicting no change. Against internal photoemission, the conduction edges of insulators other than silica lay 0.5 eV too low on silicon, on average, and 0.5 eV too high on germanium. Barriers for holes were 0.7 eV too high on average, and Al₂O₃'s and HfO₂'s on silicon 0.9 to 2.3 eV too high. Nine of the alloy channels weren't compared, SiGe among them. The channel's gap, which the barrier for electrons subtracts, is unchecked, as are the density, the permittivity and the bonds.", "properties": {}}, "caveats": ["The potential feels no long-range field, and it sets where the ions near the interface end up, and so the interface's dipole. Melting eight pairs again in r²SCAN moved their mean barriers by up to 0.7 eV, and the standard errors leave that out.", "A stack has a gap if r²SCAN gives it over 0.3 eV at its one k-point. The others are averaged in, and the mean is unsound if they are the majority.", "By our own rule, a cell is partly crystallised if its cations' strongest Bragg peak is over half a perfect crystal's. Glassy ones have 0.15 to 0.4 of it, and some lie between.", "The hybrid's gaps of these glasses can miss those of real films by about 2 eV either way. Silica's is 9.9 eV against a measured 8.9 (Afanas'ev and Stesmans, 2000)."], "this_stack": {"electron_barrier_ev": 2.888, "hole_barrier_ev": 4.479, "r2scan_gap_at_one_k_point_ev": 0.346}, "mean_of_all_stacks": {"electron_barrier_ev": 2.328, "hole_barrier_ev": 5.038, "percent_with_a_gap": 100.0}, "partly_crystallised": false, "strongest_bragg_peak_of_the_cations": 0.147, "mean_atom_of_the_channel_faces": {"bonds_to_insulator_anions": 2.0, "bonds_to_insulator_cations": 0.062, "bonds_along_the_face": 0.125, "share_with_under_four_bonds": 0.0}, "largest_force_left_ev_angstrom": 0.181, "quench_ps": 14.7, "structure_from_learned_potential": {"lattice_angstrom": [[10.88, 0.0, 0.0], [0.0, 10.88, 0.0], [0.0, 0.0, 30.319]], "sites_fractional": [["Si", 0.0118, 0.0164, 0.4502], ["Si", 0.234, 0.2092, 0.4518], ["Si", 0.0119, 0.5157, 0.4463], ["Si", 0.2126, 0.7267, 0.4522], ["Si", 0.5141, 0.0237, 0.4418], ["Si", 0.7317, 0.2256, 0.4449], ["Si", 0.5009, 0.5183, 0.4546], ["Si", 0.7204, 0.7115, 0.4461], ["Si", 0.1315, 0.3692, 0.4086], ["Si", 0.3669, 0.1205, 0.3995], ["Si", 0.1156, 0.8707, 0.4056], ["Si", 0.3654, 0.6262, 0.4074], ["Si", 0.6166, 0.3784, 0.4079], ["Si", 0.8778, 0.1232, 0.402], ["Si", 0.6227, 0.8685, 0.4047], ["Si", 0.8717, 0.6199, 0.4011], ["Si", 0.0032, 0.2531, 0.3598], ["Si", 0.243, 0.991, 0.3584], ["Si", 0.9949, 0.7501, 0.3584], ["Si", 0.2502, 0.4959, 0.3608], ["Si", 0.4976, 0.2521, 0.3595], ["Si", 0.7496, 0.9953, 0.3592], ["Si", 0.4937, 0.7474, 0.3602], ["Si", 0.7445, 0.4939, 0.3591], ["Si", 0.125, 0.125, 0.314], ["Si", 0.375, 0.375, 0.314], ["Si", 0.125, 0.625, 0.314], ["Si", 0.375, 0.875, 0.314], ["Si", 0.625, 0.125, 0.314], ["Si", 0.875, 0.375, 0.314], ["Si", 0.625, 0.625, 0.314], ["Si", 0.875, 0.875, 0.314], ["Si", 0.0, 0.0, 0.2691], ["Si", 0.25, 0.25, 0.2691], ["Si", 0.0, 0.5, 0.2691], ["Si", 0.25, 0.75, 0.2691], ["Si", 0.5, 0.0, 0.2691], ["Si", 0.75, 0.25, 0.2691], ["Si", 0.5, 0.5, 0.2691], ["Si", 0.75, 0.75, 0.2691], ["Si", 0.125, 0.375, 0.2243], ["Si", 0.375, 0.125, 0.2243], ["Si", 0.125, 0.875, 0.2243], ["Si", 0.375, 0.625, 0.2243], ["Si", 0.625, 0.375, 0.2243], ["Si", 0.875, 0.125, 0.2243], ["Si", 0.625, 0.875, 0.2243], ["Si", 0.875, 0.625, 0.2243], ["Si", 0.0, 0.25, 0.1794], ["Si", 0.25, 0.0, 0.1794], ["Si", 0.0, 0.75, 0.1794], ["Si", 0.25, 0.5, 0.1794], ["Si", 0.5, 0.25, 0.1794], ["Si", 0.75, 0.0, 0.1794], ["Si", 0.5, 0.75, 0.1794], ["Si", 0.75, 0.5, 0.1794], ["Si", 0.125, 0.125, 0.1346], ["Si", 0.375, 0.375, 0.1346], ["Si", 0.125, 0.625, 0.1346], ["Si", 0.375, 0.875, 0.1346], ["Si", 0.625, 0.125, 0.1346], ["Si", 0.875, 0.375, 0.1346], ["Si", 0.625, 0.625, 0.1346], ["Si", 0.875, 0.875, 0.1346], ["Si", 0.0012, 0.9983, 0.0892], ["Si", 0.2547, 0.2454, 0.0926], ["Si", 0.9987, 0.5019, 0.0887], ["Si", 0.2486, 0.7461, 0.0874], ["Si", 0.502, 0.0026, 0.0902], ["Si", 0.7495, 0.2474, 0.0865], ["Si", 0.502, 0.4997, 0.086], ["Si", 0.7488, 0.7496, 0.0918], ["Si", 0.1255, 0.3624, 0.0495], ["Si", 0.3752, 0.125, 0.0467], ["Si", 0.1288, 0.8795, 0.043], ["Si", 0.3692, 0.6194, 0.0389], ["Si", 0.6303, 0.3754, 0.0395], ["Si", 0.8726, 0.1143, 0.0411], ["Si", 0.6267, 0.8734, 0.0472], ["Si", 0.8723, 0.6338, 0.0452], ["Si", 0.0422, 0.2042, 0.0052], ["Si", 0.2657, 0.0028, 0.9936], ["Si", 0.9593, 0.7975, 0.0027], ["Si", 0.2513, 0.461, 0.9986], ["Si", 0.4743, 0.266, 0.9974], ["Si", 0.785, 0.9462, 0.0001], ["Si", 0.476, 0.7827, 0.0013], ["Si", 0.7685, 0.5036, 0.995], ["O", 0.8086, 0.1569, 0.6605], ["Si", 0.4689, 0.4785, 0.6935], ["O", 0.3368, 0.2177, 0.77], ["O", 0.9059, 0.1412, 0.7408], ["Be", 0.8665, 0.6441, 0.8201], ["O", 0.359, 0.84, 0.6973], ["O", 0.1346, 0.093, 0.9938], ["Be", 0.8576, 0.7094, 0.6002], ["O", 0.2075, 0.0763, 0.7117], ["O", 0.9303, 0.7774, 0.7313], ["Be", 0.4318, 0.5021, 0.8747], ["Be", 0.2066, 0.5603, 0.9162], ["Si", 0.1604, 0.1637, 0.8471], ["O", 0.5642, 0.7787, 0.6289], ["Be", 0.4388, 0.5166, 0.5543], ["Be", 0.1542, 0.3105, 0.5661], ["O", 0.9923, 0.7642, 0.9513], ["Be", 0.6847, 0.0493, 0.8275], ["Be", 0.5586, 0.7115, 0.8636], ["O", 0.149, 0.4981, 0.9591], ["O", 0.8034, 0.5444, 0.7924], ["Be", 0.0072, 0.4248, 0.9486], ["Be", 0.2754, 0.4297, 0.8459], ["O", 0.1937, 0.3464, 0.6129], ["O", 0.6257, 0.385, 0.7759], ["O", 0.1221, 0.1133, 0.465], ["Be", 0.2296, 0.7866, 0.6833], ["Be", 0.1694, 0.0742, 0.5752], ["O", 0.0725, 0.5753, 0.7423], ["Be", 0.285, 0.8465, 0.7476], ["O", 0.7195, 0.7523, 0.694], ["Be", 0.6694, 0.5204, 0.7885], ["Be", 0.064, 0.6751, 0.6257], ["Be", 0.7715, 0.8446, 0.8565], ["Be", 0.3092, 0.3455, 0.7536], ["Be", 0.8562, 0.8639, 0.7704], ["Be", 0.8277, 0.8945, 0.5105], ["O", 0.5057, 0.1292, 0.5494], ["O", 0.4105, 0.4429, 0.742], ["O", 0.5938, 0.9603, 0.6885], ["O", 0.9392, 0.9688, 0.4935], ["Be", 0.0961, 0.6403, 0.8456], ["O", 0.9642, 0.5883, 0.8504], ["O", 0.0502, 0.193, 0.6607], ["O", 0.8123, 0.8163, 0.5675], ["Be", 0.1029, 0.2985, 0.7919], ["Be", 0.5764, 0.0935, 0.7093], ["O", 0.1955, 0.5441, 0.8187], ["O", 0.2594, 0.0656, 0.8622], ["O", 0.5501, 0.7623, 0.9551], ["Be", 0.9536, 0.2254, 0.5714], ["Be", 0.0573, 0.7145, 0.7492], ["O", 0.6156, 0.6151, 0.4651], ["O", 0.9231, 0.4506, 0.4811], ["O", 0.7347, 0.953, 0.9484], ["O", 0.8962, 0.4543, 0.9767], ["Be", 0.5054, 0.9332, 0.8582], ["O", 0.5029, 0.628, 0.6954], ["O", 0.8313, 0.1664, 0.9193], ["Be", 0.7892, 0.1183, 0.5256], ["O", 0.1905, 0.0155, 0.6235], ["Be", 0.7727, 0.1017, 0.7566], ["Be", 0.3258, 0.9602, 0.6027], ["Be", 0.0148, 0.8495, 0.8207], ["O", 0.0482, 0.15, 0.8822], ["Be", 0.2316, 0.6668, 0.7945], ["Be", 0.7029, 0.9117, 0.5683], ["O", 0.2828, 0.0091, 0.551], ["O", 0.9158, 0.3599, 0.5617], ["O", 0.7647, 0.9845, 0.8627], ["O", 0.7949, 0.2399, 0.4962], ["O", 0.93, 0.7058, 0.6433], ["O", 0.1901, 0.3099, 0.8387], ["Be", 0.2979, 0.868, 0.5341], ["Be", 0.4403, 0.7397, 0.7239], ["O", 0.8008, 0.4257, 0.6356], ["O", 0.1518, 0.818, 0.7256], ["Be", 0.5166, 0.2459, 0.5769], ["O", 0.4725, 0.8011, 0.8361], ["Be", 0.6187, 0.8701, 0.9244], ["Be", 0.0966, 0.4619, 0.7144], ["Be", 0.481, 0.9196, 0.788], ["O", 0.3404, 0.964, 0.7719], ["Be", 0.9912, 0.0827, 0.7744], ["Si", 0.4984, 0.7578, 0.5805], ["O", 0.3702, 0.8849, 0.9952], ["O", 0.341, 0.7138, 0.767], ["Si", 0.0849, 0.8071, 0.9115], ["O", 0.8235, 0.3969, 0.7237], ["Be", 0.7911, 0.6962, 0.5381], ["O", 0.1103, 0.6196, 0.4657], ["O", 0.6193, 0.1284, 0.4528], ["O", 0.5262, 0.5958, 0.89], ["O", 0.5377, 0.8168, 0.7543], ["O", 0.8388, 0.1408, 0.5736], ["O", 0.6003, 0.403, 0.6847], ["Be", 0.2464, 0.6759, 0.5979], ["O", 0.3244, 0.0671, 0.9471], ["O", 0.0158, 0.8665, 0.8705], ["Be", 0.8503, 0.4641, 0.589], ["O", 0.7363, 0.1627, 0.8053], ["O", 0.5644, 0.8677, 0.553], ["Be", 0.8835, 0.4161, 0.678], ["O", 0.3453, 0.7976, 0.5796], ["Be", 0.6755, 0.3631, 0.6423], ["O", 0.9904, 0.3978, 0.7998], ["O", 0.4153, 0.4284, 0.8307], ["O", 0.8231, 0.5946, 0.5708], ["O", 0.3647, 0.3679, 0.9844], ["O", 0.4552, 0.9937, 0.4903], ["O", 0.0042, 0.9845, 0.6851], ["O", 0.106, 0.7404, 0.8033], ["O", 0.1846, 0.9015, 0.9312], ["O", 0.6823, 0.999, 0.6094], ["Be", 0.683, 0.3497, 0.7253], ["O", 0.9902, 0.9419, 0.7792], ["Be", 0.5614, 0.0027, 0.529], ["Si", 0.1219, 0.0647, 0.6685], ["O", 0.5495, 0.0099, 0.8183], ["Si", 0.741, 0.1349, 0.6155], ["O", 0.3742, 0.4418, 0.657], ["Si", 0.3267, 0.0933, 0.7439], ["O", 0.4378, 0.9806, 0.63], ["O", 0.4246, 0.358, 0.5706], ["Be", 0.5762, 0.9341, 0.6368], ["Be", 0.0226, 0.8954, 0.7266], ["Be", 0.3386, 0.3591, 0.5212], ["Be", 0.4858, 0.7192, 0.7921], ["Be", 0.1077, 0.4896, 0.7819], ["Be", 0.8751, 0.4398, 0.7691], ["O", 0.1519, 0.6781, 0.8939], ["Be", 0.3857, 0.1014, 0.5213], ["O", 0.7509, 0.9511, 0.7544], ["O", 0.0926, 0.1542, 0.7979], ["O", 0.1912, 0.713, 0.645], ["O", 0.2614, 0.7926, 0.4959], ["Be", 0.6607, 0.8697, 0.7249], ["O", 0.3215, 0.2236, 0.497], ["O", 0.1975, 0.403, 0.5309], ["Be", 0.6476, 0.244, 0.7818], ["O", 0.6788, 0.5603, 0.9597], ["O", 0.4349, 0.0917, 0.7074], ["O", 0.0263, 0.2732, 0.9568], ["O", 0.5199, 0.9694, 0.9067], ["Be", 0.3234, 0.4194, 0.6107], ["O", 0.1059, 0.6305, 0.5789], ["Be", 0.5971, 0.6374, 0.9316], ["O", 0.6721, 0.7779, 0.8852], ["Be", 0.0972, 0.3236, 0.6483], ["Be", 0.2506, 0.0087, 0.9083], ["O", 0.6356, 0.2492, 0.6108], ["O", 0.5288, 0.6242, 0.5628], ["O", 0.9605, 0.3791, 0.8937], ["O", 0.1678, 0.376, 0.7506], ["O", 0.0276, 0.4259, 0.6732], ["Be", 0.4655, 0.0758, 0.935], ["O", 0.4312, 0.4697, 0.4995], ["O", 0.8452, 0.785, 0.8163], ["O", 0.718, 0.996, 0.5221], ["Be", 0.8595, 0.7423, 0.688], ["Be", 0.9195, 0.1239, 0.6903], ["Be", 0.606, 0.7067, 0.6704], ["O", 0.6549, 0.1925, 0.7319], ["O", 0.0859, 0.1822, 0.5636], ["Be", 0.184, 0.5261, 0.5578], ["Be", 0.4369, 0.9622, 0.681], ["O", 0.5275, 0.1872, 0.9571], ["O", 0.7878, 0.7592, 0.4917], ["O", 0.3021, 0.4852, 0.8943], ["Be", 0.7796, 0.0408, 0.9086], ["O", 0.313, 0.552, 0.5811], ["Be", 0.8792, 0.3569, 0.5123], ["Be", 0.964, 0.4484, 0.8493], ["O", 0.5544, 0.5952, 0.795], ["Si", 0.9556, 0.2343, 0.9096], ["Be", 0.4854, 0.4625, 0.789]]}, "structure_after_r2scan": {"lattice_angstrom": [[10.88, 0.0, 0.0], [0.0, 10.88, 0.0], [0.0, 0.0, 30.319]], "sites_fractional": [["Si", 0.0106, 0.0306, 0.4489], ["Si", 0.2381, 0.2148, 0.4508], ["Si", 0.0144, 0.5205, 0.4461], ["Si", 0.2149, 0.7314, 0.4521], ["Si", 0.5184, 0.0274, 0.4412], ["Si", 0.736, 0.2291, 0.4444], ["Si", 0.5065, 0.5248, 0.4534], ["Si", 0.7257, 0.7158, 0.445], ["Si", 0.1344, 0.3741, 0.4087], ["Si", 0.3695, 0.1228, 0.3991], ["Si", 0.1137, 0.8752, 0.4072], ["Si", 0.3675, 0.6308, 0.4073], ["Si", 0.6195, 0.3815, 0.4083], ["Si", 0.8785, 0.1302, 0.3997], ["Si", 0.6254, 0.8715, 0.4045], ["Si", 0.8743, 0.6218, 0.4003], ["Si", 0.0075, 0.2574, 0.3589], ["Si", 0.2431, 0.9926, 0.3587], ["Si", 0.9971, 0.753, 0.3583], ["Si", 0.2526, 0.4989, 0.3605], ["Si", 0.5004, 0.2543, 0.3593], ["Si", 0.7512, 0.9972, 0.3586], ["Si", 0.4961, 0.7493, 0.3598], ["Si", 0.746, 0.4956, 0.3587], ["Si", 0.125, 0.125, 0.314], ["Si", 0.375, 0.375, 0.314], ["Si", 0.125, 0.625, 0.314], ["Si", 0.375, 0.875, 0.314], ["Si", 0.625, 0.125, 0.314], ["Si", 0.875, 0.375, 0.314], ["Si", 0.625, 0.625, 0.314], ["Si", 0.875, 0.875, 0.314], ["Si", 0.0, 0.0, 0.2691], ["Si", 0.25, 0.25, 0.2691], ["Si", 0.0, 0.5, 0.2691], ["Si", 0.25, 0.75, 0.2691], ["Si", 0.5, 0.0, 0.2691], ["Si", 0.75, 0.25, 0.2691], ["Si", 0.5, 0.5, 0.2691], ["Si", 0.75, 0.75, 0.2691], ["Si", 0.125, 0.375, 0.2243], ["Si", 0.375, 0.125, 0.2243], ["Si", 0.125, 0.875, 0.2243], ["Si", 0.375, 0.625, 0.2243], ["Si", 0.625, 0.375, 0.2243], ["Si", 0.875, 0.125, 0.2243], ["Si", 0.625, 0.875, 0.2243], ["Si", 0.875, 0.625, 0.2243], ["Si", 0.0, 0.25, 0.1794], ["Si", 0.25, 0.0, 0.1794], ["Si", 0.0, 0.75, 0.1794], ["Si", 0.25, 0.5, 0.1794], ["Si", 0.5, 0.25, 0.1794], ["Si", 0.75, 0.0, 0.1794], ["Si", 0.5, 0.75, 0.1794], ["Si", 0.75, 0.5, 0.1794], ["Si", 0.125, 0.125, 0.1346], ["Si", 0.375, 0.375, 0.1346], ["Si", 0.125, 0.625, 0.1346], ["Si", 0.375, 0.875, 0.1346], ["Si", 0.625, 0.125, 0.1346], ["Si", 0.875, 0.375, 0.1346], ["Si", 0.625, 0.625, 0.1346], ["Si", 0.875, 0.875, 0.1346], ["Si", 0.0031, 0.9994, 0.0889], ["Si", 0.2499, 0.2488, 0.0929], ["Si", 0.9972, 0.5031, 0.0891], ["Si", 0.2503, 0.7457, 0.087], ["Si", 0.5038, 0.9988, 0.0906], ["Si", 0.7509, 0.246, 0.0867], ["Si", 0.503, 0.4988, 0.0859], ["Si", 0.7484, 0.7497, 0.0916], ["Si", 0.1256, 0.3681, 0.0489], ["Si", 0.3933, 0.1446, 0.0519], ["Si", 0.1299, 0.8784, 0.043], ["Si", 0.3725, 0.6211, 0.0383], ["Si", 0.6314, 0.3727, 0.0402], ["Si", 0.8769, 0.1169, 0.0405], ["Si", 0.6291, 0.8761, 0.0465], ["Si", 0.872, 0.6335, 0.0451], ["Si", 0.0501, 0.2065, 0.0054], ["Si", 0.2458, 0.9785, 0.983], ["Si", 0.9568, 0.7985, 0.0041], ["Si", 0.2552, 0.4641, 0.9989], ["Si", 0.4763, 0.2705, 0.9953], ["Si", 0.7898, 0.9492, 0.0008], ["Si", 0.4781, 0.7868, 0.0012], ["Si", 0.77, 0.5017, 0.9969], ["O", 0.817, 0.1651, 0.6578], ["Si", 0.4795, 0.4896, 0.6924], ["O", 0.3446, 0.2311, 0.7691], ["O", 0.9119, 0.1535, 0.7393], ["Be", 0.8747, 0.6583, 0.8205], ["O", 0.3677, 0.8508, 0.6972], ["O", 0.1535, 0.1021, 0.9957], ["Be", 0.8631, 0.7142, 0.6], ["O", 0.2155, 0.0895, 0.7104], ["O", 0.939, 0.7914, 0.7308], ["Be", 0.4395, 0.5114, 0.874], ["Be", 0.2123, 0.5689, 0.9166], ["Si", 0.1651, 0.1772, 0.8458], ["O", 0.5715, 0.7884, 0.6289], ["Be", 0.4464, 0.5258, 0.5533], ["Be", 0.1629, 0.319, 0.5652], ["O", 0.9924, 0.771, 0.9517], ["Be", 0.6905, 0.0629, 0.8282], ["Be", 0.5698, 0.7178, 0.8656], ["O", 0.1537, 0.5032, 0.9585], ["O", 0.8131, 0.5624, 0.7909], ["Be", 0.0134, 0.4304, 0.9504], ["Be", 0.282, 0.4431, 0.8455], ["O", 0.2032, 0.3561, 0.612], ["O", 0.6377, 0.3989, 0.7746], ["O", 0.1241, 0.1216, 0.4647], ["Be", 0.238, 0.7978, 0.683], ["Be", 0.1781, 0.0807, 0.5744], ["O", 0.08, 0.5895, 0.7421], ["Be", 0.294, 0.8601, 0.7472], ["O", 0.728, 0.7654, 0.6938], ["Be", 0.6791, 0.5351, 0.7871], ["Be", 0.0716, 0.6837, 0.6258], ["Be", 0.7805, 0.8581, 0.8565], ["Be", 0.3187, 0.3599, 0.7536], ["Be", 0.8654, 0.8784, 0.7698], ["Be", 0.8228, 0.9039, 0.5061], ["O", 0.51, 0.1376, 0.5487], ["O", 0.4218, 0.454, 0.7409], ["O", 0.602, 0.9727, 0.6878], ["O", 0.9269, 0.0003, 0.494], ["Be", 0.1033, 0.6535, 0.8458], ["O", 0.9716, 0.6007, 0.8508], ["O", 0.0583, 0.2054, 0.6593], ["O", 0.8141, 0.8193, 0.5682], ["Be", 0.1099, 0.3144, 0.7911], ["Be", 0.5856, 0.1079, 0.7069], ["O", 0.202, 0.5589, 0.8189], ["O", 0.2624, 0.0755, 0.8599], ["O", 0.5548, 0.7644, 0.955], ["Be", 0.9637, 0.229, 0.5705], ["Be", 0.0656, 0.7287, 0.7491], ["O", 0.6212, 0.621, 0.465], ["O", 0.9243, 0.4588, 0.4813], ["O", 0.7421, 0.9583, 0.9484], ["O", 0.8971, 0.4554, 0.9761], ["Be", 0.5153, 0.9354, 0.8582], ["O", 0.5126, 0.6392, 0.6956], ["O", 0.8377, 0.1758, 0.9194], ["Be", 0.8217, 0.1058, 0.5199], ["O", 0.1975, 0.0243, 0.6229], ["Be", 0.7794, 0.1133, 0.7557], ["Be", 0.3336, 0.9674, 0.6021], ["Be", 0.0185, 0.8626, 0.8211], ["O", 0.0546, 0.1608, 0.8812], ["Be", 0.2404, 0.6827, 0.7955], ["Be", 0.7077, 0.9174, 0.5674], ["O", 0.2898, 0.0148, 0.5504], ["O", 0.925, 0.3628, 0.5606], ["O", 0.7717, 0.9978, 0.8628], ["O", 0.8069, 0.2405, 0.4942], ["O", 0.937, 0.7141, 0.6431], ["O", 0.1973, 0.3229, 0.8381], ["Be", 0.3067, 0.8741, 0.5331], ["Be", 0.4492, 0.7508, 0.7244], ["O", 0.8137, 0.4332, 0.6345], ["O", 0.1607, 0.8316, 0.7254], ["Be", 0.5254, 0.2548, 0.5753], ["O", 0.4809, 0.8036, 0.8387], ["Be", 0.6279, 0.8733, 0.9246], ["Be", 0.1077, 0.4771, 0.7139], ["Be", 0.4899, 0.9399, 0.7849], ["O", 0.3493, 0.9794, 0.7706], ["Be", 0.9979, 0.0969, 0.773], ["Si", 0.5054, 0.7656, 0.5807], ["O", 0.3704, 0.8893, 0.9936], ["O", 0.3487, 0.7281, 0.7675], ["Si", 0.084, 0.8138, 0.9127], ["O", 0.8347, 0.4125, 0.7227], ["Be", 0.8025, 0.7028, 0.5371], ["O", 0.1121, 0.6249, 0.4656], ["O", 0.6245, 0.1309, 0.4525], ["O", 0.538, 0.5991, 0.8901], ["O", 0.5453, 0.8312, 0.7546], ["O", 0.8532, 0.1396, 0.5712], ["O", 0.6113, 0.4147, 0.6829], ["Be", 0.2534, 0.6836, 0.5979], ["O", 0.3282, 0.0673, 0.9459], ["O", 0.0251, 0.8804, 0.8715], ["Be", 0.863, 0.4693, 0.5874], ["O", 0.7413, 0.1739, 0.8043], ["O", 0.5678, 0.8761, 0.5529], ["Be", 0.8955, 0.4298, 0.6769], ["O", 0.352, 0.805, 0.5798], ["Be", 0.6876, 0.3709, 0.6403], ["O", 0.998, 0.4131, 0.7994], ["O", 0.421, 0.4416, 0.8291], ["O", 0.8359, 0.5997, 0.5694], ["O", 0.365, 0.3688, 0.9824], ["O", 0.4596, 0.9995, 0.4901], ["O", 0.012, 0.9966, 0.6843], ["O", 0.1128, 0.7547, 0.8038], ["O", 0.1818, 0.9162, 0.9339], ["O", 0.6887, 0.0081, 0.6079], ["Be", 0.6947, 0.3644, 0.7239], ["O", 0.9987, 0.9566, 0.7789], ["Be", 0.5671, 0.0119, 0.5287], ["Si", 0.1292, 0.0769, 0.6674], ["O", 0.5569, 0.0174, 0.819], ["Si", 0.7521, 0.1424, 0.6121], ["O", 0.3839, 0.4538, 0.6561], ["Si", 0.3346, 0.1083, 0.7422], ["O", 0.4446, 0.9902, 0.6297], ["O", 0.4322, 0.3662, 0.5699], ["Be", 0.5836, 0.9448, 0.6359], ["Be", 0.0313, 0.9091, 0.7259], ["Be", 0.3453, 0.3676, 0.5202], ["Be", 0.4954, 0.7331, 0.7934], ["Be", 0.1155, 0.5052, 0.7818], ["Be", 0.885, 0.4573, 0.7679], ["O", 0.1588, 0.6906, 0.8952], ["Be", 0.3916, 0.1091, 0.5203], ["O", 0.7595, 0.9633, 0.7536], ["O", 0.0981, 0.1699, 0.7966], ["O", 0.1991, 0.7219, 0.6453], ["O", 0.2655, 0.7957, 0.4962], ["Be", 0.67, 0.8827, 0.724], ["O", 0.3262, 0.2308, 0.4961], ["O", 0.2045, 0.4125, 0.5303], ["Be", 0.6567, 0.2579, 0.7802], ["O", 0.6746, 0.5543, 0.9623], ["O", 0.4437, 0.1056, 0.7062], ["O", 0.0347, 0.2768, 0.9567], ["O", 0.527, 0.9719, 0.9069], ["Be", 0.3336, 0.4284, 0.6096], ["O", 0.1136, 0.6394, 0.5791], ["Be", 0.5953, 0.6334, 0.9349], ["O", 0.6841, 0.7876, 0.8842], ["Be", 0.1074, 0.3357, 0.6476], ["Be", 0.2547, 0.0231, 0.9056], ["O", 0.6485, 0.2589, 0.6077], ["O", 0.5368, 0.632, 0.563], ["O", 0.9686, 0.3882, 0.8934], ["O", 0.1775, 0.3919, 0.7506], ["O", 0.04, 0.4393, 0.6727], ["Be", 0.4702, 0.0759, 0.9353], ["O", 0.4376, 0.4783, 0.499], ["O", 0.8587, 0.8006, 0.8165], ["O", 0.72, 1.0, 0.5213], ["Be", 0.868, 0.7542, 0.6876], ["Be", 0.9251, 0.1352, 0.6889], ["Be", 0.615, 0.7176, 0.6703], ["O", 0.664, 0.2056, 0.7304], ["O", 0.0976, 0.1898, 0.5625], ["Be", 0.1914, 0.5354, 0.5571], ["Be", 0.4449, 0.973, 0.6804], ["O", 0.5303, 0.1897, 0.9558], ["O", 0.798, 0.7664, 0.4901], ["O", 0.3095, 0.4988, 0.8936], ["Be", 0.7839, 0.0506, 0.9095], ["O", 0.3205, 0.5608, 0.5803], ["Be", 0.8855, 0.3589, 0.5111], ["Be", 0.9711, 0.4602, 0.8496], ["O", 0.5632, 0.6078, 0.7937], ["Si", 0.9618, 0.244, 0.9095], ["Be", 0.494, 0.4768, 0.7881]]}, "definitions": "The barrier for holes is the channel's valence edge less the insulator's, and that for electrons is the insulator's conduction edge less the channel's. By our own rule, the glass's valence edge passes over one filled level for every 20 anions, which in oxides usually puts it 0.2 to 0.7 eV under the highest, and with nitrogen can put it further. Its conduction edge passes over up to as many empty levels that are spread over fewer than ten atoms.", "run_times": ["r²SCAN and HSE06 on the channel's crystal in our DFT code (8 atoms): 26 s on 16 vCPUs (Intel Xeon).", "melt, quench and vibrations of the glass with PET-MAD, 6 runs (145 atoms): 2,583 to 5,007 s each on 4 vCPUs (AMD EPYC).", "r²SCAN relaxation of the glass in our DFT code, 6 runs (145 atoms): 66 to 202 s each on 16 vCPUs (AMD EPYC).", "levels of the glass in our DFT code, once with HSE06 and twice with dielectric-dependent PBE0, 6 runs (145 atoms): 202 to 421 s each on 16 vCPUs (AMD EPYC, Intel Xeon).", "melt and quench of the insulator on the channel with PET-MAD, 10 runs (264 atoms): 854 to 2,635 s each on 16 vCPUs (AMD EPYC, Intel Xeon).", "r²SCAN relaxation of the stack in our DFT code, 10 runs (264 atoms): 91 to 209 s each on 16 vCPUs (AMD EPYC, Intel Xeon)."]}